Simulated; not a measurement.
{"formula": "Cs3RbHg2Sn2", "space_group": "Pm", "property": "refractive index and optical absorption", "method": {"name": "r²SCAN by independent particles, moved to HSE06's gap, without excitons, local fields, phonons or spin–orbit coupling", "program": "dft", "known_error": "In our tests on 54 crystals with direct gaps over 1.2 eV, it missed the refractive index measured below the gap by 3% on average, while Abbe numbers were about a quarter too high, and absorption near the edge was often only half the measured."}, "notes": ["If p, d or f levels of Hg form a band edge, spin–orbit coupling mixes them, which can brighten a weak or forbidden transition, though not one that parity forbids, and can shrink the spread between polarisations."], "caution": "The crystal's structure or ground state is in some doubt; see the notes after the results.", "values": {"refractive_index_at_long_wavelengths": 3.31, "electronic_permittivity": 11.0, "refractive_index_at_589_nm": 3.68, "refractive_index_at_589_nm_by_polarisation": {"along b": 3.93, "at 30° from a": 2.62, "at 49° from c": 4.43}, "birefringence_at_long_wavelengths": 0.82, "birefringence_at_589_nm": 1.805, "abbe_number": null, "onset_of_direct_absorption_at_1_per_μm_eV": 0.74, "onset_above_band_gap_eV": 0.03, "onset_of_direct_absorption_at_10_per_μm_eV": 1.44, "direct_absorption_at_589_nm_per_μm": 48, "efficiency_of_an_ideal_solar_cell_0.5_μm_thick_by_direct_absorption_percent": 22.5}, "structure": {"cell": {"a": 7.118, "b": 7.194, "c": 7.52, "beta": 109.12}, "sites": [["Cs", "1a", 0, 0, 0], ["Cs", "1a", 0.3471, 0, 0.6791], ["Cs", "1b", 0.0462, 0.5, 0.3326], ["Rb", "1b", 0.7092, 0.5, 0.6598], ["Hg", "2c", 0.5207, 0.2496, 0.1736], ["Sn", "1a", 0.7637, 0, 0.4249], ["Sn", "1b", 0.2962, 0.5, 0.909]], "relaxed_in": "r²SCAN", "starting_structure": "a calculated one from the Open Quantum Materials Database"}, "ground_state": {"method": "r²SCAN", "program": "dft", "energy_above_hull_meV_per_atom": 1, "magnetic_order": "none"}, "notes_on_the_results": {"notes": ["Every transition is moved up by 0.16 eV, which makes the least direct gap 0.71 eV, as in HSE06. That is also its band gap.", "The transition across r²SCAN's least direct gap, at Γ, is weak: its Kane energy 2|p|²/m is 0.34 eV, as a mean over polarisations. The first transition at that point whose mean Kane energy is 1 eV or more lies 1.39 eV higher.", "Some polarisation reaches 1 per μm at 0.71 eV, and at 1.09 eV all of them do, a spread of 0.38 eV. The first polarisation lies at 34° from c and the last along b, 90° apart.", "Up to 8 eV, the mean ε₂, smoothed by 0.1 eV, has peaks of 18 at 1.8 eV and 18 at 2.2 eV.", "Light of 589 nm lies above the direct gap, so the index there is the real part of a complex one, which we haven't tested and which can change fast with the wavelength. The mean index doesn't rise from 656 nm to 486, where it is 3.52 and 1.95, so it has no Abbe number.", "Sunlight (AM1.5G) offers 60.1 mA/cm² above the band gap of 0.71 eV, of which a film 500 nm thick on a mirror, with no reflection at its front, absorbs 56.4. With only the radiative loss of a perfect absorber with that gap, a film's efficiency would be 22.5%.", "The onsets share the error of HSE06's gap. In our tests on 27 semiconductors to which it gave under 1 eV, HSE06 missed the measured gap by 0.2 eV on average.", "The remaining notes are on the crystal's structure and ground state.", "Without spin–orbit coupling, a narrow gap in r²SCAN of a compound of Sb, Te, Hg or Tl can be too wide as well as too narrow."]}, "run_times": {"this_property": ["HSE06 single point with band energies (8 atoms, 40 k-points, bands at 5 k-points): 42 s on 16 vCPUs (Intel Xeon).", "r²SCAN single point with independent-particle optics (8 atoms, 90 k-points, 112 bands, k·p interpolation between the k-points): 3.0 min on 4 vCPUs (Intel Xeon).", "r²SCAN single point with independent-particle optics (8 atoms, 90 k-points, 1 k-point for the optics, 16 empty bands): 76 s on 4 vCPUs (Intel Xeon).", "Together these used 28 vCPU-minutes."]}}